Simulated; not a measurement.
{"formula": "HfTi2Ta", "space_group": "P4/mmm", "property": "a calculation that gave no result", "of": {"calculation": "magnetocrystalline anisotropy", "settings": {"functional": "r2SCAN", "self-consistent": false}}, "method": {"name": "magnetocrystalline anisotropy, for the crystal as relaxed in r²SCAN", "program": "dft"}, "notes": ["The remaining notes are on the crystal's structure and ground state.", "r²SCAN can give a metal moments that are too large, or that the real one lacks, and can choose the wrong order."], "structure": {"cell": {"a": 3.368, "c": 6.691}, "sites": [["Hf", "1a", 0, 0, 0], ["Ti", "2h", 0.5, 0.5, 0.2746], ["Ta", "1b", 0, 0, 0.5]], "relaxed_in": "r²SCAN", "starting_structure": "a calculated one from the Alexandria database"}, "ground_state": {"method": "r²SCAN", "program": "dft", "energy_above_hull_meV_per_atom": 69, "magnetic_order": "antiferromagnetic"}, "notes_on_the_results": {"notes": ["The anisotropy is not settled, since the spins' response to spin–orbit coupling could not be solved."]}, "run_times": {"this_calculation": ["r²SCAN single point with force-theorem magnetic anisotropy, stopped by an error (8 atoms, 256 k-points, spin-polarised): 17 s on 16 vCPUs (Intel Xeon)."]}}